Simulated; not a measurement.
{"series": "Knocking S, kicked with any ligands of its own, off bare Cu(110), along the normal, after a modification (added S)", "what_changes": "the coverage, and with it the site", "about": "These values are gathered from the members' own records, and the series may have further members that aren't given here. A pair of members is compared in the methods that have both. The methods disagree on it if two put it in opposite orders, each by more than any stated margin, and it's otherwise too close to tell if one is within that margin. Signs are counted likewise. A percentage is null where the mean size is within the margin. Agreement between methods doesn't show that they're right.", "quantities": [{"quantity": "the least kick that takes it off, in eV", "methods_and_checks": ["Molecular dynamics in r²SCAN in VASP, on few k-points, with each threshold found to within 3%. Where surfaces are compared, each has one site, chosen for its few bonds to the host, and beside a foreign atom if any is. It needn't be the easiest site. A group's atoms all get the same velocity, and the threshold for a recoil of just one of them could be quite different. A sample was searched again in other functionals. Three thresholds in r²SCAN were checked against electron-beam damage. A threshold's largest part is the energy to free an atom, which was checked by 24 elements' cohesive energies, without zero-point or spin–orbit terms. In r²SCAN those are a mean of 0.36 eV (6%) off, and the differences between elements 0.51 eV (25%), of which 94% have the right sign. The three thresholds meet the marks that were set beforehand, but those differences miss theirs, of 20%, so a comparison between elemental solids is rough."], "members": [{"member": "1 in the cell, or 1.4 per nm²: S from atom 64, with 5 bonds to Cu", "r²SCAN": 5.48}, {"member": "2 in the cell, or 2.8 per nm²: S from atom 64, with 5 bonds to Cu", "r²SCAN": 5.45}, {"member": "4 in the cell, or 5.6 per nm²: S from atom 64, with 5 bonds to Cu", "r²SCAN": 5.2}, {"member": "6 in the cell, or 8.4 per nm²: S from atom 44, with 4 bonds to Cu", "r²SCAN": 6.13}, {"member": "8 in the cell, or 11.2 per nm²: S from atom 46, with 4 bonds to Cu", "r²SCAN": 6.21}, {"member": "12 in the cell, or 16.7 per nm²: S from atom 46, with 4 bonds to Cu", "r²SCAN": 5.58}]}, {"quantity": "the frozen removal energy, in eV", "methods_and_checks": ["In VASP, on few k-points. The energy to take the kicked atoms far away with every atom frozen, theirs and the slab's, as single points on the r²SCAN structure. The slab and the free atoms are each neutral, and each the lowest that a few starting spins led to. The other methods start from r²SCAN's electronic states, and only rVV10 has long-range dispersion. Nothing relaxes, so it's more than a desorption energy. It can't be measured."], "members": [{"member": "1 in the cell, or 1.4 per nm²: S from atom 64, with 5 bonds to Cu", "r²SCAN": 5.23, "r²SCAN+rVV10": 5.42, "PBEsol": 5.65, "RPBE": 4.44}, {"member": "2 in the cell, or 2.8 per nm²: S from atom 64, with 5 bonds to Cu", "r²SCAN": 5.19, "r²SCAN+rVV10": 5.41, "PBEsol": 5.63, "RPBE": 4.41}, {"member": "4 in the cell, or 5.6 per nm²: S from atom 64, with 5 bonds to Cu", "r²SCAN": 5.0, "r²SCAN+rVV10": 5.21, "PBEsol": 5.44, "RPBE": 4.27}, {"member": "6 in the cell, or 8.4 per nm²: S from atom 44, with 4 bonds to Cu", "r²SCAN": 4.87, "r²SCAN+rVV10": 5.06, "PBEsol": 5.33, "RPBE": 4.09}, {"member": "8 in the cell, or 11.2 per nm²: S from atom 46, with 4 bonds to Cu", "r²SCAN": 5.5, "r²SCAN+rVV10": 5.71, "PBEsol": 5.92, "RPBE": 4.61}, {"member": "12 in the cell, or 16.7 per nm²: S from atom 46, with 4 bonds to Cu", "r²SCAN": 5.1, "r²SCAN+rVV10": 5.31, "PBEsol": 5.55, "RPBE": 4.25}], "agreement": {"margin": 0.1, "all methods": {"on_each_member's_sign": {"agree": 6, "disagree": 0}, "on_each_pair's_order": {"agree": 11, "disagree": 0, "too_close_to_tell": 4}}, "r²SCAN+rVV10 against r²SCAN": {"on_each_member's_sign": {"agree": 6, "disagree": 0}, "on_each_pair's_order": {"agree": 12, "disagree": 0, "too_close_to_tell": 3}, "mean_difference": 0.205, "mean_absolute_difference_as_percent_of_the_mean_size": 4.0, "mean_absolute_difference_in_changes_between_members_as_percent_of_their_mean_size": 5.3}, "PBEsol against r²SCAN": {"on_each_member's_sign": {"agree": 6, "disagree": 0}, "on_each_pair's_order": {"agree": 11, "disagree": 0, "too_close_to_tell": 4}, "mean_difference": 0.438, "mean_absolute_difference_as_percent_of_the_mean_size": 8.5, "mean_absolute_difference_in_changes_between_members_as_percent_of_their_mean_size": 7.4}, "RPBE against r²SCAN": {"on_each_member's_sign": {"agree": 6, "disagree": 0}, "on_each_pair's_order": {"agree": 12, "disagree": 0, "too_close_to_tell": 3}, "mean_difference": -0.803, "mean_absolute_difference_as_percent_of_the_mean_size": 15.6, "mean_absolute_difference_in_changes_between_members_as_percent_of_their_mean_size": 26.0}}}]}